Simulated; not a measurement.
{"material": "amorphous Ta₆₇Zn₃₃ oxide", "family": "optical oxide films and glasses", "design": {"base": "Ta", "second": "Zn", "second_percent": 33, "third": null, "third_percent": 0, "fourth": null, "fourth_percent": 0}, "nominal_atomic_percent": {"O": 66.72, "Ta": 22.3, "Zn": 10.98}, "method": "One cell of this glass, which learned potentials quenched from the melt and DFT then relaxed. One cell's values scatter about the glass's. Springs kept the hot anions from pairing. So fast a quench leaves more disorder than a real glass has, and the composition may really crystallise or unmix. VASP then calculated the cells in r²SCAN+rVV10 at one k-point, without spin. A cell counts as relaxed if no force is over 0.15 eV/Å. A learned potential proposes how the ions follow a strain or a field, and directions in which it slides are pinned. That can leave one cell's modulus a fifth too high. The moduli are Voigt's averages, an upper bound. Neighbours are counted within 1.32 times the cation's usual distance to its three nearest anions, and their means are over the cations. The mean bond length averages each kind of bond's median. The formation energy is from the elements' crystals and molecules, whose runs had their own cutoff and k-meshes, with no correction. The electrons' responses are plain r²SCAN's. The spectrum is of independent electrons on a finer mesh, with the empty bands raised by HSE06's shift. Tauc's line is fitted where α is 30,000 to 200,000 per cm, and no gap is given where it ends well below the cells' lowest transitions. The index is at 633 nm, from ε∞ in a finite field, with that spectrum's dispersion.", "check_against_measurements": {"summary": "Against measurements on dense films and bulk glasses of oxides and oxynitrides, this method's mean error, and its root-mean-square error in a change, were: density 1% low and 5% (45 cases); Young's modulus 18% low and 21% (29 cases); index 1% high and 3% (34 cases); dielectric constant κ 3% low and 37% (76 cases); Tauc gap 13% low and 23% (31 cases, and 1 with no value). Over amorphous materials of all sorts, they were 1% high and 2% for 50 bond lengths, and 1% high and 13% for 53 coordination numbers. No formation energy or thermal conductivity was compared.", "properties": {"density": {"bar": "met", "least_change_taken_as_resolved": "12%"}, "Young's modulus": {"bar": "missed, with an error in a change of 21% (23% among films), against a bar of 11% and 64% for predicting no change", "least_change_taken_as_resolved": "26%"}, "refractive index": {"bar": "missed, with an error in a change of 4.1% among films, against a bar of 3.5% and 19% for predicting no change", "least_change_taken_as_resolved": "7%"}, "dielectric constant κ": {"bar": "missed, with an error in a change of 37% (45% among films), against a bar of 15% and 90% for predicting no change", "least_change_taken_as_resolved": "57%"}, "Tauc gap": {"bar": "missed, with an error in a change of 23%, against a bar of 9% and 39% for predicting no change", "least_change_taken_as_resolved": "26%"}, "mean bond length": {"bar": "missed, with an error in a change of 2.7% among films, against a bar of 2% and 22% for predicting no change", "least_change_taken_as_resolved": "4%"}, "mean coordination number": {"bar": "missed, with an error in a change of 13% (15% among films), against a bar of 10% and 69% for predicting no change", "least_change_taken_as_resolved": "17%"}}}, "atoms_in_the_cell": {"O": 66, "Ta": 22, "Zn": 11}, "density_g_per_cm3": 7.325, "youngs_modulus_gpa": 95.73, "mean_coordination": 5.273, "mean_bond_length_angstrom": 1.972, "formation_energy_ev_per_atom": -2.717, "bulk_modulus_gpa": 85.43, "shear_modulus_gpa": 36.448, "failures": [], "structure_from_the_learned_potential": {"cubic_cell_side_angstrom": 10.965, "positions_angstrom": {"O": [[1.731, 1.404, 6.569], [8.414, 9.098, 5.266], [8.507, 1.806, 1.992], [3.513, 1.568, 0.744], [6.204, 8.586, 2.826], [10.476, 2.566, 7.513], [6.184, 8.296, 7.049], [2.176, 6.64, 10.018], [3.848, 9.721, 2.085], [4.803, 1.191, 3.269], [2.605, 2.417, 9.669], [4.287, 4.525, 0.072], [8.507, 7.903, 2.049], [4.231, 4.608, 5.307], [9.467, 10.607, 0.635], [8.952, 4.509, 6.633], [1.936, 10.707, 4.199], [10.222, 1.047, 5.394], [6.128, 1.939, 10.757], [8.105, 8.456, 10.403], [7.747, 2.693, 7.821], [1.514, 6.604, 7.071], [9.877, 6.888, 6.487], [8.748, 9.294, 7.888], [0.22, 2.033, 3.147], [6.471, 4.811, 9.669], [7.971, 6.531, 8.261], [8.987, 3.308, 4.532], [6.257, 10.106, 0.771], [0.016, 9.303, 9.519], [8.445, 5.407, 3.379], [2.884, 10.315, 10.181], [1.119, 0.031, 1.388], [10.017, 10.482, 3.216], [0.966, 0.741, 9.058], [6.579, 4.243, 1.629], [8.263, 0.476, 9.577], [9.177, 4.14, 9.692], [10.762, 6.101, 0.013], [1.211, 4.733, 1.531], [7.827, 1.008, 5.901], [3.992, 3.989, 2.711], [7.604, 6.578, 5.407], [6.236, 4.645, 7.013], [4.86, 8.247, 9.704], [5.526, 10.829, 8.447], [3.126, 9.337, 7.413], [2.048, 8.071, 4.465], [4.73, 9.839, 4.91], [0.872, 4.245, 9.235], [7.189, 10.91, 3.478], [0.925, 8.08, 1.736], [6.386, 3.371, 4.063], [3.31, 6.534, 1.602], [5.949, 6.816, 0.698], [9.422, 4.084, 1.481], [2.416, 2.649, 4.279], [0.531, 9.298, 6.45], [0.142, 2.195, 0.336], [3.994, 5.562, 8.309], [10.365, 7.296, 4.178], [5.666, 6.116, 3.414], [4.623, 2.232, 6.031], [4.877, 2.746, 8.615], [0.271, 4.86, 4.695], [2.466, 3.836, 7.366]], "Ta": [[4.486, 2.755, 10.488], [2.102, 5.551, 8.457], [8.986, 2.487, 6.302], [1.131, 1.28, 4.731], [1.267, 2.394, 8.123], [4.89, 5.42, 1.898], [10.517, 4.235, 0.023], [4.505, 2.793, 4.178], [7.768, 4.618, 8.449], [9.222, 9.803, 9.693], [7.025, 8.326, 1.0], [9.519, 5.464, 5.003], [1.532, 6.514, 0.877], [10.328, 0.958, 1.706], [0.642, 7.676, 5.653], [5.3, 10.249, 3.255], [1.993, 0.831, 10.819], [8.635, 10.776, 4.613], [8.113, 7.819, 6.91], [4.907, 9.19, 8.082], [4.493, 3.861, 7.046], [7.929, 3.632, 2.714]], "Zn": [[1.35, 9.791, 8.261], [4.371, 9.646, 0.206], [2.947, 9.49, 5.483], [10.201, 8.497, 2.641], [5.161, 6.213, 9.844], [7.468, 0.751, 0.506], [2.045, 9.411, 2.654], [6.155, 5.243, 5.099], [6.714, 1.329, 8.707], [7.38, 7.256, 3.622], [1.26, 3.937, 3.277]]}}, "structure_relaxed_by_dft": {"cubic_cell_side_angstrom": 10.928, "positions_angstrom": {"O": [[1.708, 1.394, 6.562], [8.374, 9.067, 5.242], [8.483, 1.795, 1.975], [3.519, 1.581, 0.762], [6.227, 8.57, 2.8], [10.421, 2.547, 7.519], [6.186, 8.26, 7.027], [2.186, 6.641, 9.972], [3.852, 9.656, 2.078], [4.76, 1.168, 3.253], [2.623, 2.387, 9.635], [4.219, 4.558, 0.067], [8.495, 7.835, 1.993], [4.186, 4.575, 5.287], [9.477, 10.516, 0.662], [8.929, 4.498, 6.63], [1.961, 10.664, 4.189], [10.165, 1.059, 5.389], [6.124, 1.952, 10.747], [8.079, 8.431, 10.32], [7.704, 2.684, 7.807], [1.533, 6.592, 7.025], [9.858, 6.865, 6.465], [8.774, 9.293, 7.85], [0.205, 2.04, 3.147], [6.417, 4.77, 9.664], [7.946, 6.515, 8.257], [8.947, 3.317, 4.512], [6.247, 10.068, 0.743], [0.058, 9.211, 9.491], [8.383, 5.399, 3.356], [2.902, 10.261, 10.131], [1.138, 0.031, 1.404], [10.009, 10.473, 3.234], [0.951, 0.719, 9.054], [6.516, 4.247, 1.626], [8.282, 0.494, 9.564], [9.13, 4.106, 9.663], [10.708, 6.097, 10.904], [1.192, 4.716, 1.491], [7.769, 1.005, 5.891], [3.947, 3.974, 2.686], [7.598, 6.558, 5.393], [6.21, 4.631, 6.989], [4.856, 8.208, 9.654], [5.522, 10.789, 8.466], [3.115, 9.31, 7.373], [2.056, 8.014, 4.395], [4.754, 9.777, 4.929], [0.87, 4.214, 9.215], [7.165, 10.895, 3.439], [0.891, 8.088, 1.7], [6.35, 3.337, 4.033], [3.265, 6.551, 1.619], [5.906, 6.78, 0.696], [9.377, 4.075, 1.48], [2.397, 2.628, 4.265], [0.538, 9.267, 6.381], [0.139, 2.189, 0.338], [3.989, 5.537, 8.251], [10.304, 7.278, 4.141], [5.594, 6.144, 3.433], [4.586, 2.189, 6.006], [4.864, 2.718, 8.593], [0.296, 4.881, 4.687], [2.452, 3.814, 7.35]], "Ta": [[4.484, 2.777, 10.478], [2.1, 5.537, 8.422], [8.943, 2.485, 6.296], [1.126, 1.258, 4.733], [1.251, 2.385, 8.133], [4.845, 5.435, 1.905], [10.48, 4.222, 0.02], [4.481, 2.78, 4.158], [7.717, 4.61, 8.431], [9.239, 9.776, 9.68], [7.009, 8.286, 0.962], [9.477, 5.438, 4.975], [1.503, 6.522, 0.853], [10.317, 0.967, 1.711], [0.646, 7.629, 5.598], [5.283, 10.205, 3.256], [2.014, 0.808, 10.795], [8.594, 10.757, 4.604], [8.118, 7.807, 6.901], [4.9, 9.166, 8.037], [4.467, 3.812, 7.032], [7.879, 3.621, 2.7]], "Zn": [[1.362, 9.726, 8.221], [4.373, 9.576, 0.197], [2.945, 9.426, 5.447], [10.143, 8.521, 2.606], [5.121, 6.198, 9.799], [7.45, 0.742, 0.527], [2.053, 9.335, 2.658], [6.065, 5.308, 5.122], [6.703, 1.325, 8.721], [7.375, 7.244, 3.606], [1.275, 3.944, 3.255]]}}, "run_times": ["melt and quench on the learned potential PET-MAD-S 1.6 (with VASP's single points, to correct its pressure), 6 runs (97 to 99 atoms): 3,902 to 11,885 s each on 4 vCPUs (AMD EPYC, Intel Xeon).", "r²SCAN+rVV10 relaxation in VASP, 6 runs (97 to 99 atoms): 878 to 3,043 s each on 16 vCPUs (AMD EPYC, Intel Xeon).", "r²SCAN response to a field in VASP, 4 runs (99 atoms): 1,173 to 2,442 s each on 16 vCPUs (AMD EPYC, Intel Xeon).", "r²SCAN+rVV10 force constants in VASP, 4 runs (99 atoms): 1,063 to 2,171 s each on 16 vCPUs (AMD EPYC, Intel Xeon).", "r²SCAN+rVV10 elastic constants in VASP, 6 runs (97 to 99 atoms): 1,846 to 2,845 s each on 16 vCPUs (AMD EPYC, Intel Xeon).", "HSE06 levels in VASP, 4 runs (99 atoms): 277 to 357 s each on 16 vCPUs (AMD EPYC).", "r²SCAN optical spectrum in VASP, 4 runs (99 atoms): 881 to 1,334 s each on 16 vCPUs (AMD EPYC, Intel Xeon)."]}